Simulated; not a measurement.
{"formula": "W2Rh", "space_group": "I4/mmm", "property": "Bader charges", "method": {"name": "r²SCAN, with Bader's analysis of the density", "program": "our DFT code", "known_error": "In our tests on over 100 crystals, our DFT code's and VASP's mean charges of an element differed by 0.01 e in the median, and by about 0.3 e at most, in perchlorates, where our DFT code's match a calculation with all the electrons."}, "notes": ["A Bader charge is not an oxidation state: in a salt it's usually smaller, and in an alloy it also counts how the atoms share the space.", "Our own script averages the atoms' charges, and gives any maximum of the density on a bond between two like atoms of a non-metal or metalloid to those atoms.", "Electrons between the atoms, as in an electride, count as an atom's unless the density has a maximum there.", "The values leave out spin–orbit coupling."], "structure": {"cell": {"a": 2.718, "c": 12.275}, "sites": [["W", "4e", 0, 0, 0.3406], ["Rh", "2a", 0, 0, 0]], "relaxed_in": "r²SCAN", "starting_structure": "a calculated one from the Alexandria database"}, "values": {"mean_charges_e": {"W": 0.36, "Rh": -0.72}, "mean_basin_volumes_Å3": {"W": 15.1, "Rh": 15.2}}, "ground_state": {"method": "r²SCAN", "program": "our DFT code", "energy_above_hull_meV_per_atom": 110, "magnetic_order": "none"}, "run_times": {"this_property": ["Our DFT code, r²SCAN single point with Bader charges (3 atoms, 4,608 k-points): 15 s on 4 vCPUs (AMD EPYC)."]}}